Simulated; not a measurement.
{"property": "adsorption energy", "adsorbate": "HI", "adsorbate_name": "hydrogen iodide", "adsorbate_formula": "HI", "surface": "bare CoSi₂(111), ending in a Si–Co–Si trilayer", "series": ["Adsorption of the hydrogen halides on bare CoSi₂(111), ending in a Si–Co–Si trilayer, changing the halogen", "Adsorption of HI on bare silicides and aluminides, changing the compound"], "definition": "The energy of the slab with one adsorbate, less those of the relaxed clean slab and the free adsorbate, so that a negative one means binding. It has no zero-point, thermal or spin–orbit term.", "method": "Plane-wave PAW DFT, with a dipole correction and Gaussian smearing of 0.2 eV, extrapolated to none. r²SCAN+rVV10 relaxed the slabs at a cutoff of 570 eV with a shifted 3×3 mesh. rev-vdW-DF2, vdW-DF2 and RPBE each relaxed the lowest structure and its references again, with no search of its own (so a looser form may be lower in it) and with the slab scaled to its own lattice, at 510 eV (570 for vdW-DF2). The free adsorbate is in a box, at Γ with 0.01 eV of smearing. The DFT code's cutoffs are the middle of a smooth edge, and its single points have its search for lower electronic states. The slab's runs have no spin.", "slab": "The slab was cut from the bulk crystal, with 3 Si–Co–Si trilayers. The lowest is held at the bulk's places. Its cell has 54 Si and 27 Co, and one adsorbate on one side, which is 0.91 per nm².", "search": "The learned potential PET-MAD with D3 and another learned potential proposed poses from 208 starts and 24 further moves. DFT took a few steps in 12 trials, and went on to relax 4. The search was for the whole molecule, and didn't look for its reactions, whose products may lie much lower. Starts were put in contact, so a barrier may lie between the gas and a structure here.", "known_errors": "This sort of face wasn't checked against measurements. On others r²SCAN+rVV10 mostly bound small adsorbates too strongly, with mean errors of 23% for atoms, radicals and CO on bare metals, 31% for other molecules there and 41% on bare conducting compounds. Against the RPA on its own structures, on Cu, Ru, Mo and TiN, r²SCAN+rVV10 bound molecules more strongly by 0.42 eV on average (44%, in 38 cases), and atoms and radicals by 0.45 eV (12%, in 17). rev-vdW-DF2 did so by 21% and 13%. In 70 random cases, two searches that were at least as thorough as this one differed by over 0.05 eV in five (by up to 1.2 eV, or about 50%), and in a sixth only one of them found a minimum with the molecule whole. So a lower structure is missed in a few per cent or more. In 25 cases, 1.3 to 2 times the area moved the energy by 0.02 eV on average (1%), and 0.19 at most. On ten metallic faces two more held layers moved CO's and O's energies by 0.06 eV on average (2%), and by 0.13 at most.", "adsorption_energy_eV": {"r²SCAN+rVV10": -0.45, "rev-vdW-DF2": -0.32, "vdW-DF2": -0.24, "RPBE": 0.16}, "agreement": "The functionals disagree on the sign, which is negative only in r²SCAN+rVV10, rev-vdW-DF2 and vdW-DF2. They span 0.61 eV, or 136% of r²SCAN+rVV10's value.", "lower_product_from_another_start": {"about": "So in r²SCAN+rVV10 the whole adsorbate is at best metastable. The barrier to this wasn't calculated and may be high, and other products may lie lower.", "binding": "It is split into I (bonded to the surface's Co and Si) and H (bonded to the surface's Co). Within the adsorbate 1 I–H bond opened.", "energy_from_the_same_zero_eV": {"r²SCAN+rVV10": -2.22, "rev-vdW-DF2": -1.91, "vdW-DF2": -1.24, "RPBE": -1.35}}, "in_r²SCAN+rVV10": {"geometry": {"about": "A bond here is a distance within 0.4 Å of the sum of two covalent radii, or 0.3 Å with H.", "binding": "Its I is bonded to 1 Co of the surface.", "bonds_to_the_surface": {"adsorbate I to surface Co": {"ang": [2.6], "bond_index_ICOBI": [0.24]}}, "height_of_its_lowest_I_over_the_outermost_Si_ang": 2.21, "its_most_changed_bonds_free_and_adsorbed_ang": {"I–H": [[1.612, 1.657]]}, "largest_move_in_the_slab_but_for_H_ang": {"Co": 0.25}, "shortest_distance_to_its_periodic_images_ang": 9.9}, "parts_of_the_energy_eV": {"straining_the_slab": 0.29, "straining_the_adsorbate": 0.02, "joining_the_two_in_those_shapes": -0.76}, "rVV10's_term_within_the_whole_eV": -0.25, "bader_charges_e": {"net_on_the_adsorbate's_atoms": 0.14, "at_its_closest_bonds_before_and_after": {"adsorbate I": [0.06, 0.2], "surface Co": [-1.02, -0.71]}}, "dipole_of_the_free_adsorbate_debye": 0.48, "work_function_clean_and_covered_eV": [5.33, 4.64], "d_band_centre_of_the_clean_site_from_the_fermi_level_eV": {"Co": -1.28}, "vibrations": {"about": "Harmonic and unscaled. The slab is fixed but for atoms bonded to the adsorbate (unless 6.5 or more times as heavy as their partner), so some modes are partly the slab's. The zero-point change is with all of it fixed. The adsorbed list has only modes with over 12% of their kinetic energy on the adsorbate, so it may lack the Co–I stretching against the surface, in which mostly the slab's lighter atom moves. Modes against the surface are rough, and those under 100 cm⁻¹ aren't listed.", "free_per_cm": [2319], "adsorbed_per_cm": [1997, 500, 259], "change_of_zero_point_energy_on_adsorption_eV": 0.04}, "other_relaxed_structures": [{"binding": "No atom of it is within bonding distance of the surface, and it has no ordinary hydrogen bond.", "energy_from_the_same_zero_eV": -0.28}], "structure": {"about": "In Å, from the slab's nearest atom, with z along the outward normal.", "cell_ang": [[11.259, 0.0, 0.0], [-5.629, 9.75, 0.0], [0.0, 0.0, 25.0]], "adsorbate": ["I 0.09 -0.05 2.60", "H -1.31 0.75 3.00"], "nearest_atoms_of_the_slab": ["Co 0.00 0.00 0.00", "Si 1.99 -1.15 0.37", "Si 0.01 2.29 0.36", "Si -1.97 -1.15 0.36", "Si -3.76 2.17 0.41", "Si -1.85 1.07 -1.01", "Co -3.75 0.00 -0.24", "Co -1.88 3.25 -0.25", "Si 1.87 1.07 -1.00", "Si 0.01 -2.15 -1.00"]}}, "as_the_other_functionals_relaxed_it": {"rev-vdW-DF2": {"lattice_longer_by_percent": 0.8, "bond_from_its_I_to_Co_ang": 2.63}, "vdW-DF2": {"lattice_longer_by_percent": 3.1, "binding": "No atom of it is within bonding distance of the surface, and it has no ordinary hydrogen bond.", "distance_from_its_I_to_Co_ang": 4.1}, "RPBE": {"lattice_longer_by_percent": 1.6, "bond_from_its_I_to_Co_ang": 2.69}}, "orbital_levels_from_the_vacuum_eV": {"about": "An empty level within 1.2 eV of the vacuum is left out.", "r²SCAN+rVV10": {"free_adsorbate": {"highest_filled": -7.08, "lowest_empty": -1.46}}}, "runs_below": "They are those on the slab with its adsorbate, and any that ran out of memory. The references' had like inputs, and are left out with their warnings. The first steps were stopped after six on purpose, which the DFT code can call a failure.", "run_times": ["relaxations with a learned potential, and not DFT (83 atoms): 15 s on one shared H100.", "search for poses with the learned potential PET-MAD-S 1.6.0 and D3 (83 atoms): 372 s on 16 vCPUs (Intel Xeon).", "r²SCAN+rVV10 first steps from several poses in the DFT code, 4 runs (83 atoms): 421 to 2,594 s each on 8 vCPUs (AMD EPYC, Intel Xeon).", "r²SCAN+rVV10 relaxation (83 atoms): 332 s on 8 vCPUs (AMD EPYC).", "r²SCAN+rVV10 forces at displaced structures, for vibrations, in the DFT code (83 atoms): 3,089 s on 8 vCPUs (Intel Xeon).", "r²SCAN+rVV10 single point, 3 runs (83 atoms): 254 to 532 s each on 8 vCPUs (AMD EPYC, Intel Xeon).", "rev-vdW-DF2 relaxation, 2 runs (83 atoms): 155 to 215 s each on 8 vCPUs (AMD EPYC).", "rev-vdW-DF2 single point, 2 runs (83 atoms): 106 to 145 s each on 8 vCPUs (Intel Xeon).", "vdW-DF2 relaxation, 2 runs (83 atoms): 358 to 662 s each on 8 vCPUs (Intel Xeon).", "vdW-DF2 single point, 2 runs (83 atoms): 100 to 214 s each on 8 vCPUs (AMD EPYC, Intel Xeon).", "RPBE relaxation, 2 runs (83 atoms): 137 to 251 s each on 8 vCPUs (AMD EPYC, Intel Xeon).", "RPBE single point, 2 runs (83 atoms): 73 to 76 s each on 8 vCPUs (AMD EPYC)."]}